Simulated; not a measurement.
{"formula": "MnC4N6", "space_group": "P4_2/mnm", "property": "lattice thermal conductivity", "of": {"temperature_K": 300}, "method": {"name": "the phonons' Boltzmann equation with three-phonon, four-phonon and isotope scattering but none by spins, and wave-like tunnelling between branches, on forces from r²SCAN", "program": "The DFT code, phono3py 4.13 and FourPhonon 1.3, with our own scripts for the force constants", "known_error": "In our tests near 300 K, some in PBEsol, crystals that were too anharmonic for this method or had imaginary modes came out at 0.3 to 4 times the measured value."}, "notes": ["The crystal is taken as perfectly ordered, and any mixing of its elements on one kind of site, as in a solid solution, would usually lower the conductivity, and greatly if their masses differ widely.", "The forces are those of the antiferromagnetic state that was calculated, at 0 K. Heat that the spins carry is left out, and so is their scattering of phonons. That scattering would lower the lattice's part, above all where the spins are disordered. In our test at 300 K, MnF₂, MnO and MnTe, and NiO and Fe₂O₃ with a U, came out at 0.7 to 1.4 times their measured conductivities, but Cr₂O₃ at 3.4 times.", "An element's sites are numbered in the order in which the structure lists them.", "Wavevectors q are in the reciprocal axes of the conventional cell.", "The remaining notes are on the crystal's structure and ground state.", "r²SCAN can choose the wrong magnetic order, or give one to a crystal that really has none."], "caution": "Some of these results are doubtful; see the notes after them.", "values": {"conductivity_W_per_m_K": null}, "structure": {"cell": {"a": 6.953, "c": 7.541}, "sites": [["Mn", "2a", 0, 0, 0], ["C", "8j", 0.302, 0.302, 0.1504], ["N", "4f", 0.2372, 0.2372, 0], ["N", "8j", 0.3494, 0.3494, 0.2918]], "relaxed_in": "r²SCAN", "starting_structure": "a calculated one from the Materials Cloud three-dimensional crystals database, as copied in the data set Massive Atomic Diversity"}, "ground_state": {"method": "r²SCAN", "program": "dft", "energy_above_hull_meV_per_atom": 301, "magnetic_order": "antiferromagnetic"}, "notes_on_the_results": {"notes": ["The conductivity isn't settled, since the calculation gives its phonons a mean width of 37.4% of their frequencies, counting none as over 100%, which is too wide for the method, whose limit is 8%. That width may be the method's error, since the crystal has stiff bonds, with phonons up to 2330 cm⁻¹, and where such bonds swing, as in a molecular ion, this method can overstate four-phonon scattering. Without four-phonon scattering, whose calculated rates are unsure once they are so high, the mean width would be 4.6%. The fitted force constants give no imaginary phonon.", "The solution itself came to 0.76 W/(m K), as a mean over directions. That and the figures below may be far off, and count as no values. In our tests, crystals that were too anharmonic mostly came out at 0.4 to 0.9 times their measured conductivities, but CuI at 4 times. The force constants were fitted to the forces in 62 randomly displaced supercells, with Born charges found by perturbation theory with PBEsol+U, on the crystal as relaxed in that, with a U of 3.9 eV on Mn.", "By direction, the solution came to 0.36 W/(m K) in the plane of a and b, and 1.56 along c.", "The heat capacity is 1.61 MJ/(m³ K). In displacements as large as classical thermal motion's, the cubic forces are 16% of the harmonic ones. The strongest bonds set that figure, which says little of a loosely held atom. Over all the modes, most of which carry little heat, the phonons' widths are on average 37.4% of their frequencies, and would be 4.6% without four-phonon scattering. Four-phonon collisions make 74% of the scattering of those that carry the heat.", "Half of the heat is carried by phonons below 65 cm⁻¹, and nine tenths below 183, in a spectrum that reaches 2330 and whose widest gap runs from 1393 to 2237. Half is carried by free paths of over 0.91 nm, in modes that hold 2.7% of the heat capacity. Half is carried by phonons that are faster than 2.7 km/s, and half by those that live longer than 0.33 ps. These medians follow whichever modes still carry the heat, so more scattering can raise them. Those figures are of the mean over directions. In the worst one, half of the heat is carried by modes that hold 0.32% of the heat capacity, and the carriers' velocities have a median component that way of 1.9 km/s, and their lifetimes a median of 0.88 ps. In the best, those are 2.6%, 2.8 km/s and 0.24 ps.", "By frequency, in steps of 25 cm⁻¹ from zero, the shares of the heat are 17, 20, 22, 15, 9, 2, 2, 3, 1 and 3%, with 4% above 250. By branch, counted from the lowest at each wavevector, the first 6 carry 13, 15, 10, 6, 6 and 11%, and the other 60 together 38%.", "These are the 8 modes with the largest shares of the heat on this mesh of 343 wavevectors, each with its number of equivalent wavevectors, its frequency, speed and lifetime, and their joint share: branch 2 at q = (1/7, 0, 0), ×4, 21 cm⁻¹, 2.9 km/s, 5.3 ps, 5.0%; branch 6 at q = (1/7, 0, 1/7), ×8, 67 cm⁻¹, 6.2 km/s, 0.63 ps, 4.4%; branch 2 at q = (1/7, 0, 1/7), ×8, 25 cm⁻¹, 2.8 km/s, 2.1 ps, 3.0%; branch 3 at q = (1/7, 0, 0), ×4, 23 cm⁻¹, 2.9 km/s, 3.1 ps, 2.9%; branch 6 at q = (1/7, 1/7, 1/7), ×8, 71 cm⁻¹, 5.9 km/s, 0.41 ps, 2.4%; branch 3 at q = (1/7, 1/7, 1/7), ×8, 34 cm⁻¹, 2.7 km/s, 1.6 ps, 2.0%; branch 2 at q = (1/7, 1/7, 0), ×4, 23 cm⁻¹, 2.5 km/s, 2.9 ps, 1.6%; branch 1 at q = (2/7, 1/7, 0), ×8, 24 cm⁻¹, 3.7 km/s, 0.79 ps, 1.5%. The modes nearest Γ also stand for the longer waves that the mesh misses, so their shares, and those of the lowest frequencies, depend on the mesh. The four-phonon rates are sampled at random, so the lifetime and share of a mode that is scattered mostly that way can be far off.", "It would be 159% higher without four-phonon scattering, the same with one isotope of each element, and the same by relaxation times, which treat every collision as resisting the flow. The rise without four-phonon scattering is more than those collisions' share suggests, partly since it rests on modes with little other scattering, which are sampled coarsely. Tunnelling between modes gives 70% of it, or 0.53 W/(m K), which is left out of the shares of the heat above. Our own correction for the longest sound waves, which phono3py's mesh samples poorly, gives 3% of the conductivity. In grains of 100 nm, whose walls scatter every phonon, it is 0.75 W/(m K), or 99% as much. That includes 0.53 W/(m K) of tunnelling, which was calculated again with the walls' scattering added to the modes' widths. Of the heat in those grains, tunnelling aside, half is carried below 67 cm⁻¹ and nine tenths below 187, and the lowest three branches carry 37%. With tunnelling, the conductivity within such a grain is 0.35 W/(m K) along a, 0.35 along b and 1.55 along c. Tunnelling isn't calculated again for the mean values without four-phonon scattering and with one isotope of each element, but is held at 0.53 W/(m K).", "By the fitted force constants, the lowest optical mode at Γ is 24 cm⁻¹, moving the atoms mostly perpendicular to c, with 62% of its kinetic energy on N (32% on N2 and 30% on N1) and 38% on C; and the lowest mode of the waves that double the cell, at M, is 26 cm⁻¹, moving the atoms mostly perpendicular to c, with 43% of its kinetic energy on N (33% on N2), 39% on Mn and 17% on C. Under 40 cm⁻¹ the fit can be off by tens of cm⁻¹, and can hide a weak instability. A mode can be low because its atoms are heavy, so these shares needn't show which atom is held most loosely.", "At 300 K its phonons are strongly damped. Heat then also shifts their frequencies, which is left out, and can change the value by a third or more. The widths and the four-phonon share may be too high, and the conductivity too low, since the crystal has stiff bonds, with phonons up to 2330 cm⁻¹, and where such bonds swing, as in a molecular ion, this method can overstate four-phonon scattering.", "In its harmonic spectrum, by frozen waves, a mode at Γ or on the zone's boundary is too soft, beside the calculation's noise, to be sure of its frequency or that it's real.", "The remaining notes are on the crystal's structure and ground state.", "Without a U, the gap in r²SCAN of a compound with moments on an open d shell can be several times too narrow."]}, "run_times": {"this_property": ["Drawing of randomly displaced supercells: 2 s on 4 vCPUs (AMD EPYC).", "r²SCAN single point, 29 runs (spin-polarised): from 17 s (66 atoms, 4 k-points) to 3.6 min (110 atoms, 4 k-points) on 4 vCPUs, summing to 32 min.", "r²SCAN single point, 36 runs (spin-polarised): from 8 s (66 atoms, 4 k-points) to 1.7 min (110 atoms, 2×2×2 k-mesh) on 16 vCPUs, summing to 12 min.", "r²SCAN single point (88 atoms, 4 k-points, spin-polarised): 3 s on one H100 GPU.", "PBEsol+U single point (22 atoms, 36 k-points, spin-polarised): 10 s on 4 vCPUs (Intel Xeon 6975P-C).", "PBEsol+U single point (22 atoms, 96 k-points, spin-polarised): 19 s on 16 vCPUs (Intel Xeon).", "PBEsol+U relaxation (22 atoms, 36 k-points, spin-polarised, 7 steps): 31 s on 4 vCPUs (Intel Xeon Platinum 8488C).", "PBEsol+U single point with band energies, 3 runs (22 atoms, 96 k-points, spin-polarised): from 17 s (bands at 40 k-points) to 30 s (bands at 64 k-points) on 4 vCPUs, summing to 66 s.", "PBEsol+U DFPT permittivity and Born charges with their ground state (22 atoms, 36 k-points, spin-polarised): 30 s on one H100 GPU.", "phono3py and FourPhonon, phonon Boltzmann transport with three-phonon scattering and randomly sampled four-phonon processes, after a fit of force constants to given forces (22 atoms, 343 three-phonon q-points): 2.9 min on 16 vCPUs (Intel Xeon).", "Together these used 6.4 vCPU-hours and 33 s of an H100."]}}